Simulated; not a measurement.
{"formula": "Mg6Cu16Si7", "space_group": "Fm-3m", "property": "vacancy", "of": {"defect": "Si vacancy", "site": ["Si", "4a", 0, 0, 0], "ends_as": "Cu on Si's site beside a vacancy of Cu", "charge": 0}, "method": {"name": "r²SCAN supercell, relaxed in a fixed cell", "program": "dft", "known_error": "In 25 pure metals the vacancy's energy was 0.3 eV from the measured one on average and up to 1.1 eV off; no alloy or metallic compound was checked, and of magnetic compounds only two oxides, whose O vacancies were 0.3 and 0.9 eV too high."}, "notes": ["It is in a supercell of 58 atoms that repeats every 8.2 Å.", "In the compound the chemical potential of Si is at most its element's, and wherever it is lower, the vacancy costs less by as much.", "An element's sites are numbered in the order in which the structure lists them."], "structure": {"cell": {"a": 11.584}, "sites": [["Mg", "24e", 0.2965, 0, 0], ["Cu", "32f", 0.1201, 0.1201, 0.1201], ["Cu", "32f", 0.3319, 0.3319, 0.3319], ["Si", "4a", 0, 0, 0], ["Si", "24d", 0, 0.25, 0.25]], "relaxed_in": "r²SCAN", "starting_structure": "a measured one from the Crystallography Open Database"}, "values": {"formation_energy_with_its_atom_put_in_its_element_eV": 1.44, "the_same_with_no_atom_moved_eV": 1.91, "element_as": "Si (space group Fd-3m)", "change_of_net_moment_muB": 0.0}, "ground_state": {"method": "r²SCAN", "program": "dft", "energy_above_hull_meV_per_atom": 0, "magnetic_order": "none"}, "notes_on_the_results": {"notes": ["Of the sites that DFT relaxed, the cheapest is Si1.", "Relaxing moves the nearest atoms: 8 Cu by between 2.29 Å inwards and 0.07 Å outwards. One Cu atom moves into the empty site and leaves its own, so the defect is an antisite beside a vacancy of Cu. The distances that shorten by 0.4 Å or more, to under 3.6 Å, are 3 Cu–Cu from 3.93 to 2.45 Å, 1 Cu–Cu from 4.82 to 2.53 Å and 3 Cu–Mg from 5.21 to 3.45 Å.", "A learned potential (PET-OMat) gave DFT its first guesses. It also pushed the atoms around this vacancy to look for other minima, and the lowest that it reached in that way led DFT to the form that counts. Such a search can miss a still lower one. Also relaxed: Si2, 0.13 eV higher (its largest move is Cu's 0.10 Å); Si1 from its first guess, 0.35 eV higher (its largest move is Cu's 0.09 Å). Part of that comparison is only on the relaxation's coarser k-points."]}, "run_times": {"this_property": ["The learned potential PET-OMat, relaxations of a supercell with a vacancy (57 atoms, 2 defect positions): 48 s on 16 vCPUs (AMD EPYC).", "r²SCAN relaxation in a fixed cell, 4 runs (25 k-points, 4 steps): from 10 s to 66 s (both of those: 57 atoms) on 16 vCPUs, summing to 2.8 min.", "r²SCAN single point, 11 runs: from 8 s (57 atoms, 25 k-points) to 5.9 min (57 atoms, 196 k-points) on 16 vCPUs, summing to 19 min.", "r²SCAN single point (29 atoms, 50 k-points): 12 s on 4 vCPUs (AMD EPYC 9R45).", "Together these used 6.0 vCPU-hours.", "Its runs, timed or not, include those on the perfect crystal, but not any shared ones behind its element's energy."]}}